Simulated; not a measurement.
{"formula": "NiO", "space_group": "Fm-3m", "property": "the elastic constants, and the bulk, shear and Young's moduli", "method": {"name": "small strains, starting from the crystal as relaxed in optB88-vdW", "program": "VASP 6.6.1", "run_in": "optB88-vdW", "as_run": ["VASP strained the relaxed crystal, in optB88-vdW."], "in_general": "The cell is strained slightly along each independent direction, its atoms are relaxed, and the elastic constants are read from the stresses, in the ground state's own method and magnetic order. The moduli are Hill's means for a dense polycrystal at 0 K. They say how a perfect crystal gives at first, and nothing of when it yields or breaks. Our DFT code, VASP or ABINIT gives the forces and stresses, and our own scripts fit the constants to them. Outside our DFT code they also relax the atoms, and they correct VASP's stress for its cutoff."}, "notes": ["VASP strained the relaxed crystal, in optB88-vdW."], "structure": {"cell": {"a": 4.183}, "sites": [["Ni", "4a", 0, 0, 0], ["O", "4b", 0.5, 0.5, 0.5]], "relaxed_in": "optB88-vdW", "starting_structure": "a measured one from the Crystallography Open Database"}, "values": {"bulk_modulus_in_GPa": 201, "shear_modulus_in_GPa": 80, "Young's_modulus_in_GPa": 211}, "notes_on_the_results": {"notes": ["Elastic constants in GPa (atoms relaxed under strains of about 1%, averaged over magnetic domains): C₁₁ = 357, C₁₂ = 123, C₄₄ = 61.1.", "A polycrystal, by Hill's mean: bulk modulus 201 GPa, shear modulus 79.6 GPa, Young's modulus 211 GPa, Poisson's ratio 0.32."]}, "run_times": {"this_calculation": ["The learned potential PET-OMat, finite-difference Hessian to precondition DFT's relaxation, 5 runs (4 atoms): 1 to 2 s each on 4 vCPUs (AMD EPYC), summing to 6 s.", "VASP, optB88-vdW relaxation in a fixed cell for the elastic constants, 5 runs (4 atoms, 500 k-points, spin-polarised, 1 step): 40 to 83 s each on 16 vCPUs, summing to 5.0 min.", "Together these used 80 vCPU-minutes."]}}